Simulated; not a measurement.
{"formula": "ZrTiCSb", "space_group": "P-6m2", "property": "Mössbauer parameters", "of": {"nucleus": "121Sb"}, "method": {"name": "r²SCAN", "program": "dft", "known_error": "In our tests its isomer shifts missed 16 measured ones by 0.5 mm/s on average, and its quadrupole couplings missed 83 measured ones of various elements, three of them Sb's, by 10% in the median."}, "notes": ["The parameters are for atoms at rest. Velocities are for the γ ray of 37.13 keV. The coupling is eQVzz, for the ground level's tabulated quadrupole moment Q of −543 mb (Stone, IAEA, INDC(NDS)-0833, 2021). A site's number counts its element's sites in the structure's order.", "The isomer shift is against InSb, from the density at the nucleus by a straight line that is fitted to the measured shifts of 16 sites. In our tests that line put InSb itself at +0.47 mm/s, and not at zero. How well it ranks similar crystals hasn't been tested.", "Spin–orbit coupling is left out, which can move the gradients at and beside Sb. In our tests it moved some heavy elements' by next to nothing, and Bi's in Bi₂Se₃ by over half."], "values": {"sites": {"Sb1": {"isomer_shift_mm_per_s": 0.17, "quadrupole_coupling_mm_per_s": 10.25, "Vzz_1e21_V_per_m2": -23.4, "asymmetry": 0, "Vzz_axis": "along c"}, "Sb2": {"isomer_shift_mm_per_s": -0.01, "quadrupole_coupling_mm_per_s": 10.53, "Vzz_1e21_V_per_m2": -24.0, "asymmetry": 0, "Vzz_axis": "along c"}}, "mean_isomer_shift_mm_per_s": 0.08}, "structure": {"cell": {"a": 3.351, "c": 13.539}, "sites": [["Zr", "2g", 0, 0, 0.3278], ["Ti", "2h", "1/3", "2/3", 0.1571], ["C", "2i", "2/3", "1/3", 0.2344], ["Sb", "1a", 0, 0, 0], ["Sb", "1d", "1/3", "2/3", 0.5]], "relaxed_in": "r²SCAN", "starting_structure": "a calculated one from the Open Quantum Materials Database"}, "ground_state": {"method": "r²SCAN", "program": "dft", "energy_above_hull_meV_per_atom": 85, "magnetic_order": "none"}, "notes_on_the_results": {"notes": ["By Löwdin's projections, Sb1's valence shell holds 1.64 s and 3.65 p electrons, of which the p orbital along the axis of Vzz holds 1.38 electrons, and the two across it 1.14 each on average; Sb2's valence shell holds 1.60 s and 3.56 p electrons, of which the p orbital along the axis of Vzz holds 1.34 electrons, and the two across it 1.11 each on average. These counts move charge from anions to cations, so they compare only between sites with like neighbours, and to about 0.03 electron. In our tests such counts followed large changes of a gradient, but not always those of about 10%. In a few test crystals an s electron was worth about −19 mm/s of shift, and a p electron +1."]}, "run_times": {"this_property": ["r²SCAN single point with electric field gradients (8 atoms, 3,456 k-points): 20 s on 16 vCPUs (Intel Xeon).", "r²SCAN single point with electric field gradients (8 atoms, 1,805 k-points): 47 s on 4 vCPUs (Intel Xeon).", "r²SCAN single point (8 atoms, 900 k-points): 47 s on 4 vCPUs (Intel Xeon).", "Together these used 12 vCPU-minutes."]}}